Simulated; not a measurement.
{"formula": "Pd9Sn2Sb", "space_group": "P4/mmm", "property": "electric field gradients and quadrupole couplings", "method": {"name": "r²SCAN", "program": "our DFT code", "known_error": "In our tests on 74 crystals, 83 quadrupole couplings of various elements lay typically 10% from the measured ones, and within 25% four times in five, though small ones can be far off."}, "notes": ["The gradients are for atoms at rest. Vzz is the tensor's principal value of largest size. A coupling is the size of eQVzz/h, for the isotope's tabulated quadrupole moment Q (Stone, IAEA, INDC(NDS)-0833, 2021). A site's number counts its element's sites in the structure's order.", "Spin–orbit coupling is left out, which can move the gradients at and beside Sn and Sb. In our tests it moved some heavy elements' by next to nothing, and Bi's in Bi₂Se₃ by over half.", "At Pd1, Pd2, Pd3 and Pd4, a coarser mesh of k-points may change the gradient by up to a quarter, or by 0.04 × 10²¹ V/m² where it is small."], "caution": "Some of these results are doubtful; see the notes after them.", "structure": {"cell": {"a": 4.009, "c": 12.008}, "sites": [["Pd", "1a", 0, 0, 0], ["Pd", "2e", 0, 0.5, 0.5], ["Pd", "2g", 0, 0, 0.3327], ["Pd", "4i", 0, 0.5, 0.1667], ["Sn", "2h", 0.5, 0.5, 0.3351], ["Sb", "1c", 0.5, 0.5, 0]], "relaxed_in": "r²SCAN", "starting_structure": "a calculated one from the Alexandria database"}, "values": {"sites": {"Pd1": {"Vzz_1e21_V_per_m2": -8.91, "asymmetry": 0.0, "isotope": "105Pd", "quadrupole_coupling_size_MHz": 142, "highest_NQR_line_MHz": 42.7}, "Pd2": {"Vzz_1e21_V_per_m2": -8.36, "asymmetry": 0.03, "isotope": "105Pd", "quadrupole_coupling_size_MHz": 133, "highest_NQR_line_MHz": 40.0}, "Pd3": {"Vzz_1e21_V_per_m2": -7.9, "asymmetry": 0.0, "isotope": "105Pd", "quadrupole_coupling_size_MHz": 126, "highest_NQR_line_MHz": 37.8}, "Pd4": {"Vzz_1e21_V_per_m2": -8.39, "asymmetry": 0.03, "isotope": "105Pd", "quadrupole_coupling_size_MHz": 134, "highest_NQR_line_MHz": 40.2}, "Sn": {"Vzz_1e21_V_per_m2": null}, "Sb": {"Vzz_1e21_V_per_m2": 1.96, "asymmetry": 0.0, "Vzz_axis": "along c", "isotope": "121Sb", "quadrupole_coupling_size_MHz": 25.8, "highest_NQR_line_MHz": 7.74}}}, "ground_state": {"method": "r²SCAN", "program": "our DFT code", "energy_above_hull_meV_per_atom": 17, "magnetic_order": "none"}, "notes_on_the_results": {"notes": ["In 10²¹ V/m², Vzz comes out as +0.04 (asymmetry 0.00) at Sn. That isn't given as a value, since it changes much with the k-points.", "By Löwdin's projections, Sb's p orbital along the axis of Vzz holds 1.02 electrons, and the two across it 1.05 each on average. These counts move charge from anions to cations, so they compare only between sites with like neighbours, and to about 0.03 electron. In our tests an imbalance of under 0.2 electron followed the gradient poorly.", "The gradient at Pd1, Pd2, Pd3 and Pd4 is what is left of large parts that cancel. In our repeats of gradients over 0.3 × 10²¹ V/m² that passed our other checks, our DFT code's and VASP's sizes differed by over a quarter at 3 of 36 sites of Pd and 12 of 55 of Pt."]}, "run_times": {"this_property": ["Our DFT code, r²SCAN single point with electric field gradients (12 atoms, 968 k-points): 13 s on 16 vCPUs (AMD EPYC).", "Our DFT code, r²SCAN single point with electric field gradients (12 atoms, 432 k-points): 25 s on 4 vCPUs (AMD EPYC).", "Our DFT code, r²SCAN single point (12 atoms, 432 k-points): 33 s on 4 vCPUs (AMD EPYC).", "Together these used 7.3 vCPU-minutes."]}}